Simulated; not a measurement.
{"formula": "Zr2TiNi", "space_group": "P4mm", "property": "plasma frequency and Fermi velocity", "method": {"name": "r²SCAN", "program": "The DFT code and BoltzTraP2 26.3.1", "known_error": "In our tests on 28 metals, its plasma frequencies missed the measured ones by 13% in the median and were mostly too high, most of all in the magnets Fe and FeSn, at 1.7 and 2.6 times the measured."}, "notes": ["BoltzTraP2 interpolated the bands from 252 irreducible k-points. The sums over the Fermi surface are at 300 K, without spin–orbit coupling. The plasma frequency is Drude's, unscreened. All electrons are taken to have one mean free path λ, which isn't calculated. Correlations that make electrons heavier are left out."], "structure": {"cell": {"a": 3.098, "c": 7.535}, "sites": [["Zr", "1a", 0, 0, 0], ["Zr", "1b", 0.5, 0.5, 0.3114], ["Ti", "1a", 0, 0, 0.5833], ["Ni", "1b", 0.5, 0.5, 0.7558]], "relaxed_in": "r²SCAN", "starting_structure": "a calculated one from the Alexandria database"}, "values": {"plasma_frequency_eV": 3.4, "rms_fermi_velocity_1e5_m_per_s": 2.73, "resistivity_times_mean_free_path_1e-16_ohm_m2": 12.4, "lowest_plasma_frequency_eV": 2.93, "highest_plasma_frequency_eV": 3.62, "resistivity_times_mean_free_path_along_best_axis_1e-16_ohm_m2": 11.2, "resistivity_times_mean_free_path_along_worst_axis_1e-16_ohm_m2": 15.8}, "ground_state": {"method": "r²SCAN", "program": "dft", "energy_above_hull_meV_per_atom": 82, "magnetic_order": "none"}, "notes_on_the_results": {"notes": ["The plasma frequency is 3.62 eV in the ab plane and 2.93 along c, with a root mean square of 3.40. On their own k-mesh, these sums have 1.08 states per eV and atom at the Fermi level.", "The resistivity times λ is 11.2 × 10⁻¹⁶ Ω m² in the ab plane and 15.8 along c, with a harmonic mean of 12.4."]}, "run_times": {"this_property": ["r²SCAN single point with band energies, 3 runs (4 atoms, 588 k-points): from 8 s (bands at 105 k-points) to 16 s (bands at 252 k-points) on 4 vCPUs (AMD EPYC), summing to 38 s.", "BoltzTraP2, band interpolation and Boltzmann transport, 2 runs (4 atoms, 5 bands): 5 s (105 irreducible k-points) and 5 s (252 irreducible k-points) on 4 vCPUs (Intel Xeon).", "Together these used 3.2 vCPU-minutes."]}}